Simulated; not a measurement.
{"formula": "YMgPtAu", "space_group": "F-43m", "property": "optical response and colour of a metal", "method": {"name": "r²SCAN", "program": "dft", "known_error": "In our tests on 21 metals, its reflectance near 633 nm missed the measured one by 4 percentage points in the median, but by 19 to 28 in copper, TiN and AuAl₂, and in an earlier test by 38 in VN."}, "notes": ["The spectrum is that of independent particles, without local fields or spin–orbit coupling. The free electrons' damping isn't calculated, but taken as 0.1 eV. The transitions between bands are smeared by 0.1 eV, and their lifetimes, which would smooth peaks and dips, are left out.", "A reflectance is a flat surface's at normal incidence, and the colour is that of its mirror reflection in daylight. They and ε are means over polarisations. The film is free-standing and has that mean ε, and the sunlight is AM1.5G. The sphere is far smaller than the wavelength, and a value for a range is a mean over photon energy. The dip is the lowest clear local minimum from 390 to 750 nm, and its place is only rough.", "r²SCAN puts the filled d bands of Au too high, so any transitions from them begin too low, in a true metal by some tenths of an eV.", "The lowest plasmon is taken as the first energy at which ε₁ rises through zero with an ε₂ under 2, or under 5 if that zero is sharp. The strongest peak of energy loss can lie far higher. Over 8 eV ε₁ often grazes zero, so the plasmon can be many eV wide, and another zero could have counted. Its energy hasn't been tested against measurement."], "values": {"unscreened_plasma_energy_of_free_electrons_eV": 6.96, "lowest_plasmon_eV": 12.11, "interband_onset_eV": null, "reflectance_percent": {"450 nm": 40, "550 nm": 58, "633 nm": 76, "650 nm": 78}, "permittivity_at_633_nm": {"ε1": -9.4, "ε2": 5.1}, "dip_in_reflectance": {"wavelength_nm": 410, "reflectance_percent": 31}, "interband_ε2": {"0.5 eV": 72, "0.75 eV": 39, "1 eV": 13, "1.25 eV": 7.1, "1.5 eV": 5.2, "2 eV": 4.5, "3 eV": 5.4, "5 eV": 4.9}, "plasmonic_quality_−ε1/ε2_at_633_nm": 1.9, "colour_CIELAB": {"L*": 82, "a*": 4, "b*": 20, "C*": 20}, "sunlight_absorbed_by_an_opaque_piece_percent": 25, "daylight_through_a_10_nm_film_percent": 52, "absorption_of_a_small_sphere_in_water_um2_per_um3": {"400 to 700 nm": 37, "700 to 1350 nm": 2.3}, "mean_interband_ε2_from_800_to_2500_nm": 24}, "structure": {"cell": {"a": 6.794}, "sites": [["Y", "4a", 0, 0, 0], ["Mg", "4b", 0.5, 0.5, 0.5], ["Pt", "4c", 0.25, 0.25, 0.25], ["Au", "4d", 0.75, 0.75, 0.75]], "relaxed_in": "r²SCAN", "starting_structure": "a calculated one from the Alexandria database"}, "ground_state": {"method": "r²SCAN", "program": "dft", "energy_above_hull_meV_per_atom": 56, "magnetic_order": "none"}, "notes_on_the_results": {"notes": ["The mean ε₁ first rises through zero at 2.94 eV, but with an ε₂ of 5.3 that is too damped to count as a plasmon. The lowest zero that is sharp, or has little loss, is the plasmon at 12.11 eV.", "Up to 8 eV, the mean ε₂ of the transitions between bands has local peaks of 8.5 at 3.6 eV and 6.7 at 6.0 eV. It is already over 1 at 0.3 eV, the lowest energy that is looked at, so no onset is given. A clear window, in which it stays under 1 just above the plasmon, is looked for only where the plasmon lies under 5 eV.", "Between 0.5 and 5 eV, a small sphere of it in water absorbs with its most prominent peak at 4.28 eV, where its cross-section for each volume is 69 μm² per μm³ and ε is −0.79 + 5.2i. The sphere's plasmon needs ε₁ near −3.5 and a small ε₂."]}, "run_times": {"this_property": ["r²SCAN single point with independent-particle optics (4 atoms, 9×9×9 k-mesh, 65 bands, k·p interpolation between the k-points): 30 s on 4 vCPUs (AMD EPYC)."]}}